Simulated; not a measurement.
{"formula": "SrAg2ScF8", "space_group": "P-1", "property": "phonon spectrum", "method": {"name": "harmonic phonons by finite displacements in r²SCAN", "program": "Our DFT code for the forces and phonopy 4.13 for the dynamical matrices, with our own scripts for the force constants, their interpolation and the sums", "known_error": "In our tests of r²SCAN, 11 of 136 crystals with a measured structure had an imaginary mode, and in 7 crystals whose lowest mode was at 20i to 73i cm⁻¹, VASP's lay within 9 cm⁻¹ of it. Those tests had phonopy's usual interpolation, and not this one, which hasn't been tested against measurement. It's least sure for the softest sound waves, which it can make too stiff or too soft, above all in layers, chains or molecules."}, "notes": ["The force constants are from frozen waves at 8 distinct wavevectors, on a superlattice that is at least 8 Å across.", "The zone's boundary is listed only where a wave doubles the cell.", "A negative frequency is an imaginary one.", "Wavevectors q are in the reciprocal axes of the conventional cell.", "The remaining notes are on the crystal's structure and ground state.", "r²SCAN can choose the wrong magnetic order, or give one to a crystal that really has none."], "caution": "Some of these results are doubtful; see the notes after them.", "values": {"has_imaginary_modes": true, "most_imaginary_frequency_cm-1": -108, "most_imaginary_at": "q = (1/2, 1/2, 0)", "highest_frequency_cm-1": 487, "optical_frequencies_at_gamma_cm-1": [-79, 55, 61, 85, 93, 109, 110, 115, 123, 134, 134, 152, 178, 188, 198, 221, 222, 231, 238, 254, 262, 279, 306, 308, 313, 318, 331, 347, 362, 374, 419, 451, 481], "frequencies_at_zone_boundary_cm-1": {"q = (1/2, 1/2, 0)": [-108, -68, 50, 67, 68, 81, 91, 94, 109, 119, 124, 138, 156, 172, 190, 192, 206, 218, 218, 221, 231, 242, 253, 261, 291, 294, 301, 313, 321, 322, 360, 378, 380, 418, 431, 478], "q = (0, 0, 1/2)": [-81, 26, 43, 48, 54, 83, 88, 101, 101, 112, 137, 141, 145, 160, 165, 174, 176, 199, 217, 226, 227, 237, 243, 262, 273, 287, 312, 321, 322, 331, 350, 361, 367, 420, 482, 487], "q = (1/2, 0, 0)": [-81, -68, 40, 59, 69, 74, 77, 91, 92, 101, 110, 112, 131, 146, 181, 186, 198, 201, 224, 229, 237, 238, 247, 277, 282, 300, 302, 326, 332, 335, 361, 370, 378, 399, 452, 481], "q = (1/2, 0, 1/2)": [-74, -38, 38, 69, 76, 80, 85, 88, 93, 119, 132, 136, 145, 159, 161, 182, 188, 202, 209, 226, 231, 237, 257, 274, 277, 283, 299, 312, 336, 347, 366, 367, 372, 400, 469, 481], "q = (0, 1/2, 1/2)": [-68, 60, 66, 70, 71, 74, 87, 95, 100, 119, 133, 138, 147, 165, 177, 184, 210, 216, 224, 225, 232, 233, 270, 271, 289, 295, 295, 300, 312, 334, 344, 350, 374, 425, 460, 479], "q = (1/2, 1/2, 1/2)": [-52, 56, 64, 69, 71, 72, 87, 110, 112, 118, 131, 131, 139, 158, 187, 188, 198, 209, 221, 232, 238, 242, 265, 268, 284, 289, 296, 304, 306, 344, 353, 378, 379, 414, 445, 479], "q = (0, 1/2, 0)": [-43, 17, 58, 62, 69, 70, 88, 96, 96, 101, 107, 129, 140, 157, 178, 182, 199, 214, 220, 224, 232, 252, 261, 276, 287, 289, 298, 312, 313, 326, 344, 358, 373, 439, 444, 479]}, "dispersion_cm-1": {"(ζ, 0, 0)": {"ζ = 0": [-79, 0, 0, 0, 55, 61, 85, 93, 109, 110, 115, 123, 134, 134, 152, 178, 188, 198, 221, 222, 231, 238, 254, 262, 279, 306, 308, 313, 318, 331, 347, 362, 374, 419, 451, 481], "ζ = 1/4*": [-72, 20, 39, 50, 59, 67, 78, 99, 106, 109, 114, 119, 126, 146, 169, 174, 189, 200, 217, 228, 237, 239, 254, 270, 282, 304, 307, 317, 324, 343, 356, 360, 363, 410, 453, 481], "ζ = 1/2": [-81, -68, 40, 59, 69, 74, 77, 91, 92, 101, 110, 112, 131, 146, 181, 186, 198, 201, 224, 229, 237, 238, 247, 277, 282, 300, 302, 326, 332, 335, 361, 370, 378, 399, 452, 481]}, "(0, ζ, 0)": {"ζ = 0": [-79, 0, 0, 0, 55, 61, 85, 93, 109, 110, 115, 123, 134, 134, 152, 178, 188, 198, 221, 222, 231, 238, 254, 262, 279, 306, 308, 313, 318, 331, 347, 362, 374, 419, 451, 481], "ζ = 1/4*": [-56, 12, 35, 59, 66, 78, 81, 92, 96, 105, 112, 117, 147, 150, 166, 177, 194, 204, 222, 226, 231, 238, 259, 268, 281, 297, 309, 313, 315, 329, 345, 363, 370, 430, 446, 481], "ζ = 1/2": [-43, 17, 58, 62, 69, 70, 88, 96, 96, 101, 107, 129, 140, 157, 178, 182, 199, 214, 220, 224, 232, 252, 261, 276, 287, 289, 298, 312, 313, 326, 344, 358, 373, 439, 444, 479]}, "(0, 0, ζ)": {"ζ = 0": [-79, 0, 0, 0, 55, 61, 85, 93, 109, 110, 115, 123, 134, 134, 152, 178, 188, 198, 221, 222, 231, 238, 254, 262, 279, 306, 308, 313, 318, 331, 347, 362, 374, 419, 451, 481], "ζ = 1/4*": [-80, 18, 26, 47, 62, 71, 79, 96, 104, 113, 126, 133, 143, 144, 158, 174, 185, 205, 214, 226, 228, 234, 252, 261, 276, 295, 311, 315, 321, 331, 348, 362, 371, 419, 466, 485], "ζ = 1/2": [-81, 26, 43, 48, 54, 83, 88, 101, 101, 112, 137, 141, 145, 160, 165, 174, 176, 199, 217, 226, 227, 237, 243, 262, 273, 287, 312, 321, 322, 331, 350, 361, 367, 420, 482, 487]}}, "density_of_states": {"bin_width_cm-1": 25, "percent_of_modes": [0, 2, 8, 8, 7, 7, 5, 6, 7, 7, 5, 6, 7, 5, 6, 1, 2, 2, 2, 3], "percent_imaginary": 3.5}, "mean_frequency_cm-1": null, "zero_point_energy_meV_per_atom": null, "vibrational_entropy_J_per_K_mol_atoms": null, "isochoric_heat_capacity_J_per_K_mol_atoms": null}, "structure": {"cell": {"a": 4.282, "b": 5.443, "c": 7.325, "alpha": 91.36, "beta": 89.89, "gamma": 95.05}, "sites": [["Ag", "2i", 0.4892, 0.4977, 0.744], ["Sr", "1a", 0, 0, 0], ["Sc", "1b", 0, 0, 0.5], ["F", "2i", 0.0722, 0.7738, 0.2818], ["F", "2i", 0.0707, 0.7727, 0.7096], ["F", "2i", 0.4171, 0.2258, 0.5052], ["F", "2i", 0.4967, 0.2609, 0.0057]], "relaxed_in": "r²SCAN", "starting_structure": "a calculated one from the Alexandria database"}, "ground_state": {"method": "r²SCAN", "program": "our DFT code", "energy_above_hull_meV_per_atom": 63, "magnetic_order": "antiferromagnetic", "kind_of_order_is_decided_in_this_method": false}, "notes_on_the_results": {"notes": ["For the interpolation, each force constant is shared among its pair's periodic images, with weights that fall as the seventh power of their distance, and the shares are then adjusted to meet Born and Huang's conditions of rotational invariance and zero stress. That leaves the modes at the superlattice's own wavevectors as they were calculated.", "With so small a gap the electrons are smeared by 0.15 eV, as a metal's are, which can put some of them across it.", "The band gap in r²SCAN is too small for Born charges, so the LO–TO splitting is left out near Γ, and the top of each band of modes may be too low. So may the highest frequency, and any gap between the bands may be too wide or not be real.", "There are imaginary modes at 8 of the 8 wavevectors that were calculated. The lowest calculated mode is 108i cm⁻¹ at q = (1/2, 1/2, 0). It has 98% of its kinetic energy on F. F moves furthest. So the crystal would distort at 0 K, unless zero-point motion prevents it. Heat can make such a structure stable, which harmonic phonons can't show.", "The sums over the modes don't count as values, since they need every mode to be real. With every imaginary mode, which is 3.5% of all, taken as a real one of the same size, the sums over the zone give a mean frequency of 217 cm⁻¹, a zero-point energy of 40.3 meV per atom, and at 298 K an entropy of 30.1 and a heat capacity of 22.3 J/(K·mol of atoms). The lowest gap in the spectrum runs from 381 to 399 cm⁻¹.", "The forces are those of its calculated antiferromagnetic order at 0 K.", "The dispersion's lines are in the reciprocal axes of the conventional cell, and run from Γ up to the wave that doubles the primitive cell. A point with * is interpolated, which is least sure for the lowest branches, and can make a real mode imaginary, or an imaginary one real. On a superlattice under 10 Å across, a low mode with * can be off by half or more, as one was in our test of HfVGe. Without the LO–TO splitting, its longitudinal modes may be too low at ζ = 0, and any interpolated point is less sure.", "The remaining notes are on the crystal's structure and ground state.", "The magnetic order is undecided, since the lowest states are too close to rank with confidence.", "The gap depends on the order: in r²SCAN and on the same k-points, another state, with a net moment of 1.0 μB per formula unit, has a gap that is 0.11 eV narrower.", "Without a U, the gap in r²SCAN of a compound with moments on an open d shell can be several times too narrow."]}, "run_times": {"this_property": ["Our DFT code, r²SCAN single point, 180 runs (spin-polarised): from 57 s (24 atoms, 192 k-points) to 3.7 min (48 atoms, 96 k-points) on 16 vCPUs (AMD EPYC), summing to 6.5 h.", "phonopy, phonon spectrum and thermal properties from given force constants (12 atoms): 2 s on 4 vCPUs (AMD EPYC).", "phonopy, phonon spectrum and thermal properties from given force constants (12 atoms): 3 s on 1 vCPU (Intel Xeon).", "phonopy, phonon density of states from given force constants (12 atoms): 1 s on 1 vCPU (Intel Xeon).", "phonopy, phonon dispersion from given force constants (12 atoms): 1 s on 1 vCPU (Intel Xeon).", "Together these used 104 vCPU-hours."]}}